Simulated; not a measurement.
{"formula": "Sr2Ag2ZrS5", "space_group": "C2/m", "property": "infrared spectrum", "method": {"name": "r²SCAN, from the harmonic vibrations at Γ and the Born charges", "program": "dft", "known_error": "In our tests of r²SCAN on 200 measured infrared and Raman lines of 41 crystals, half of the frequencies were within 1.6% and nine in ten within 7%, soft ones worst, but no intensity was compared with a measurement."}, "notes": ["By symmetry, the optical modes are 8Ag + 4Bg, seen in Raman spectra alone; and 5Au + 10Bu, seen in infrared spectra alone.", "Only a few kinds of bond are examined in naming a mode's motion, so it may also stretch others.", "The lines are at their harmonic, transverse frequencies. Stability away from Γ wasn't calculated. Intensities are areas, averaged over directions and for a mole of the formula as it's written. A relative one has the largest as 100, and is null where symmetry forbids the line. Brackets give the direction of the field that is absorbed. Only the main shares of the kinetic energy are given.", "The remaining notes are on the crystal's structure and ground state.", "r²SCAN puts Cu's and Ag's filled d levels too high, so such a compound's gap is typically 0.6 to 1.1 eV too narrow, and can close."], "caution": "Some of these results are doubtful; see the notes after them.", "structure": {"cell": {"a": 13.024, "b": 3.895, "c": 10.285, "beta": 120.18}, "sites": [["Ag", "4i", 0.3496, 0, 0.5842], ["Sr", "4i", 0.1546, 0, 0.7418], ["Zr", "2a", 0, 0, 0], ["S", "2d", 0, 0.5, 0.5], ["S", "4i", 0.1716, 0, 0.2697], ["S", "4i", 0.3933, 0, 0.0571]], "relaxed_in": "r²SCAN", "starting_structure": "a calculated one, made by putting other elements into a structure from the Materials Project or the Crystallography Open Database and relaxing it with the learned potential PET-OMat"}, "values": {"infrared_active_lines": 15, "strongest_line_cm-1": 141, "its_intensity_km_per_mol": 1216, "total_intensity_km_per_mol": 5434, "highest_polar_longitudinal_frequency_cm-1": 346, "lines": [{"frequency_cm-1": 18, "symmetry": "Bu (⊥ b)", "relative_intensity": 7, "raman_active": false, "kinetic_energy": "Ag 63%, Sr 17%, S 17%"}, {"frequency_cm-1": 35, "symmetry": "Au (∥ b)", "relative_intensity": 25, "raman_active": false, "kinetic_energy": "Zr 79%, Ag 15%"}, {"frequency_cm-1": 54, "symmetry": "Au (∥ b)", "relative_intensity": 8, "raman_active": false, "kinetic_energy": "Ag 44%, Sr 36%, S 16%"}, {"frequency_cm-1": 56, "symmetry": "Bg", "relative_intensity": null, "raman_active": true, "kinetic_energy": "Ag 89%"}, {"frequency_cm-1": 65, "symmetry": "Ag", "relative_intensity": null, "raman_active": true, "kinetic_energy": "Ag 99%"}, {"frequency_cm-1": 78, "symmetry": "Bu (⊥ b)", "relative_intensity": 0, "raman_active": false, "kinetic_energy": "Ag 39%, Sr 26%, Zr 18%"}, {"frequency_cm-1": 89, "symmetry": "Ag", "relative_intensity": null, "raman_active": true, "kinetic_energy": "Sr 58%, Ag 32%"}, {"frequency_cm-1": 101, "symmetry": "Bg", "relative_intensity": null, "raman_active": true, "kinetic_energy": "Sr 94%"}, {"frequency_cm-1": 116, "symmetry": "Bu (⊥ b)", "relative_intensity": 13, "raman_active": false, "kinetic_energy": "Zr 33%, S 30%, Sr 27%"}, {"frequency_cm-1": 118, "symmetry": "Ag", "relative_intensity": null, "raman_active": true, "kinetic_energy": "Ag 50%, Sr 48%"}, {"frequency_cm-1": 129, "symmetry": "Bu (⊥ b)", "relative_intensity": 25, "raman_active": false, "kinetic_energy": "Sr 54%, S 31%"}, {"frequency_cm-1": 133, "symmetry": "Ag", "relative_intensity": null, "raman_active": true, "kinetic_energy": "Sr 88%"}, {"frequency_cm-1": 141, "symmetry": "Au (∥ b)", "relative_intensity": 100, "raman_active": false, "kinetic_energy": "S 89%", "motion": "stretches Zr–S"}, {"frequency_cm-1": 156, "symmetry": "Ag", "relative_intensity": null, "raman_active": true, "kinetic_energy": "S 91%"}, {"frequency_cm-1": 175, "symmetry": "Au (∥ b)", "relative_intensity": 38, "raman_active": false, "kinetic_energy": "S 72%, Sr 28%"}, {"frequency_cm-1": 183, "symmetry": "Bu (⊥ b)", "relative_intensity": 54, "raman_active": false, "kinetic_energy": "S 66%, Zr 18%"}, {"frequency_cm-1": 191, "symmetry": "Bu (⊥ b)", "relative_intensity": 32, "raman_active": false, "kinetic_energy": "S 74%, Zr 16%"}, {"frequency_cm-1": 211, "symmetry": "Au (∥ b)", "relative_intensity": 0, "raman_active": false, "kinetic_energy": "S 95%", "motion": "stretches Ag–S"}, {"frequency_cm-1": 219, "symmetry": "Bu (⊥ b)", "relative_intensity": 38, "raman_active": false, "kinetic_energy": "S 72%, Zr 21%"}, {"frequency_cm-1": 220, "symmetry": "Ag", "relative_intensity": null, "raman_active": true, "kinetic_energy": "S 95%"}, {"frequency_cm-1": 222, "symmetry": "Bg", "relative_intensity": null, "raman_active": true, "kinetic_energy": "S 95%", "motion": "stretches Ag–S"}, {"frequency_cm-1": 229, "symmetry": "Bg", "relative_intensity": null, "raman_active": true, "kinetic_energy": "S 97%", "motion": "stretches Zr–S"}, {"frequency_cm-1": 253, "symmetry": "Bu (⊥ b)", "relative_intensity": 48, "raman_active": false, "kinetic_energy": "S 80%, Zr 19%", "motion": "stretches Zr–S and Ag–S"}, {"frequency_cm-1": 268, "symmetry": "Bu (⊥ b)", "relative_intensity": 43, "raman_active": false, "kinetic_energy": "S 71%, Zr 28%", "motion": "stretches Zr–S"}, {"frequency_cm-1": 285, "symmetry": "Ag", "relative_intensity": null, "raman_active": true, "kinetic_energy": "S 100%", "motion": "stretches Zr–S"}, {"frequency_cm-1": 298, "symmetry": "Bu (⊥ b)", "relative_intensity": 16, "raman_active": false, "kinetic_energy": "S 93%", "motion": "stretches Ag–S"}, {"frequency_cm-1": 335, "symmetry": "Ag", "relative_intensity": null, "raman_active": true, "kinetic_energy": "S 99%", "motion": "stretches Ag–S and Zr–S"}]}, "ground_state": {"method": "r²SCAN", "program": "dft", "energy_above_hull_meV_per_atom": 13, "magnetic_order": "none"}, "notes_on_the_results": {"notes": ["The Born charges, as means over directions and each element's atoms, are 1.16 for Ag, 2.60 for Sr, 5.79 for Zr and −2.66 for S. A line's dipole needn't follow from the mean Born charges, since their principal values run from 3.22 to 7.10 for Zr and from −4.39 to −1.66 for S.", "The polar mode at 18 cm⁻¹ is so soft that a small error in the forces would move it far.", "The lowest vibration at Γ, at 18 cm⁻¹, is too near zero to tell whether the crystal would distort."]}, "run_times": {"this_property": ["r²SCAN DFPT Γ-point phonons, permittivity and Born charges with their ground state (10 atoms, 108 k-points, further k-points of its own for the field's response): 4.9 min on 4 vCPUs (Intel Xeon 6975P-C).", "r²SCAN DFPT Γ-point phonons with their ground state (10 atoms, 432 k-points): 88 s on 16 vCPUs (AMD EPYC).", "Together these used 43 vCPU-minutes."]}}